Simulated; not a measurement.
{"formula": "CoNi2", "space_group": "Immm", "property": "barrier to an atom's migration", "of": {"atom": "Ni", "mechanism": "interstitial", "path": "the easiest"}, "method": {"name": "a search for hops in the learned potential PET-OMat, which gave no path to be calculated in r²SCAN", "program": "UPET 0.3.1 and ASE 3.30", "known_error": "For self-interstitials in our tests, plain r²SCAN was within 0.06 eV of the measured barrier in four pure metals, and 0.8 eV above it in platinum."}, "notes": ["The search ran in the learned potential PET-OMat, in a supercell of 48 atoms that repeats every 8.6 Å, with the crystal's lattice held. The interstitial and its saddles were then relaxed again in a cell of 288 atoms (14.7 Å), whose energies are given.", "Within one search, any second potential only recalculates the energies, with no atom moved, and its figures aren't given here.", "The remaining notes are on the crystal's structure and ground state.", "r²SCAN puts the magnetic metals Cr, Fe and Co too low in energy beside many of their compounds, so one that has been made can seem unstable, most of all where that element is among its competing phases.", "r²SCAN can give a metal moments that are too large, or that the real one lacks, and can choose the wrong order."], "values": {"barrier_eV": null}, "structure": {"cell": {"a": 2.444, "b": 3.525, "c": 7.354}, "sites": [["Co", "2a", 0, 0, 0], ["Ni", "4i", 0, 0, 0.334]], "relaxed_in": "r²SCAN", "starting_structure": "a calculated one from the Alexandria database"}, "ground_state": {"method": "r²SCAN", "program": "dft", "energy_above_hull_meV_per_atom": 6, "magnetic_order": "ferromagnetic"}, "notes_on_the_results": {"notes": ["No barrier is given, since in the learned potential PET-OMat the extra Ni takes a site of Co and pushes that atom out, which would then move on in its place.", "The interstitial can rest in several forms. The lowest turned up only along one of the paths, and is at (0.08, 0.00, 0.00), with 2 Co at 2.14 to 2.26 Å and 8 Ni at 2.37 to 2.56 Å (1 atom of Co has moved 1.9 Å). Form A, which is 0.06 eV higher, is at (0.28, 0.00, 0.10), with 2 Co at 2.00 to 2.14 Å and 4 Ni at 2.15 to 2.48 Å (1 atom of Co has moved 1.0 Å). Form B, which is 0.15 eV higher, is a pair of Ni atoms 2.01 Å apart that share one Ni site. Form C, which is 0.26 eV higher, is at (0.00, 0.26, 0.00), with 1 Co at 1.98 Å and 4 Ni at 2.15 Å (1 atom of Co has moved 1.1 Å).", "Energies are counted from the interstitial's lowest form. The interstitial's lowest hops are one from form A to form A, of 1.10 Å along a, with its saddle at 0.21 eV; one from form A to form B, in which 2 atoms move together, by 1.04 and 0.99 Å, at 0.28 eV; one from form B to form B, in which 3 atoms move together, by 1.52, 1.02 and 0.99 Å, at 0.30 eV; one from form A to form B, in which 2 atoms move together, by 2.10 and 0.99 Å, at 0.35 eV (1.04 in the smaller cell); one from form A to form B, in which 3 atoms move together, by 1.92, 1.91 and 1.02 Å, at 0.39 eV (1.03 in the smaller cell). Of 40 candidate hops, 30 were followed to a saddle. The search dropped 6 of the 40 beforehand, for lying over about 5 eV halfway or for sliding to another resting place.", "As the potential relaxes them, without DFT, the hops that it followed to a saddle cross the crystal along b at 0.28 eV, which fails a check and may be far off. That figure doesn't count as a value. Every barrier, place, length and energy here, but the perfect crystal's, comes from structures that the learned potential relaxed and DFT didn't."]}, "run_times": {"this_property": ["The learned potential PET-OMat, relaxations and nudged elastic bands for an interstitial's hops, then single points of the smaller cell in MACE-MPA-0 (49 atoms, at least 30 paths, minima and saddles relaxed again with 289 atoms): 2.1 h on 16 vCPUs (AMD EPYC)."]}}